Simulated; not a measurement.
{"formula": "LiAlP2S6", "space_group": "C2/c", "property": "band gap under pressure", "method": {"name": "r²SCAN+rVV10, from cells of slightly less and more volume with the shape and atoms relaxed, at 0 K", "program": "dft", "known_error": "In our tests of r²SCAN on nine mostly stiff crystals without moments, the gap's dE/d ln V was on average 1.0 eV from the measured one and its dE/dP 7 meV per GPa, though a soft crystal's error per GPa can be many times that."}, "notes": ["Its molecules, chains or layers are only weakly bound to one another, so the modulus, and any slope per GPa, is rough.", "The remaining notes are on the crystal's structure and ground state.", "A real form can lie above another if it is made at high pressure or temperature. DFT can also misrank two forms, as r²SCAN puts rutile above anatase, and hcp Co above bcc.", "The gap in r²SCAN+rVV10 is typically 20 to 30% too narrow, by our tests."], "caution": "Some of these results are doubtful; see the notes after them.", "structure": {"cell": {"a": 6.762, "b": 10.319, "c": 11.771, "beta": 94.5}, "sites": [["Li", "4e", 0, 0.1514, 0.25], ["Al", "4e", 0, 0.5162, 0.25], ["P", "8f", 0.1501, 0.1625, 0.7194], ["S", "8f", 0.1509, 0.3304, 0.6283], ["S", "8f", 0.1562, 0.3456, 0.14], ["S", "8f", 0.1946, 0.0036, 0.624]], "relaxed_in": "r²SCAN+rVV10", "starting_structure": "a calculated one from the Materials Project"}, "values": {"gap_slope_with_pressure_meV_per_GPa": -37.2, "gap_slope_with_log_volume_eV": 0.78, "least_direct_gap_slope_with_log_volume_eV": 0.93, "hydrostatic_bulk_modulus_GPa": 21.0}, "ground_state": {"method": "r²SCAN+rVV10", "program": "dft", "energy_above_hull_meV_per_atom": 7, "band_gap_eV": 3.04, "magnetic_order": "none"}, "notes_on_the_results": {"notes": ["With 2% less and more volume (steps of 0.02 in ln V), and the shape and atoms relaxed, the pressure changes by +0.47 and −0.37 GPa, which is a bulk modulus of 21.0 GPa. Each 1% of volume changes a by 0.14%, b by 0.13% and c by 0.73%, and the angles too.", "The r²SCAN+rVV10 gap changes by −16 meV when squeezed and by +15 meV when stretched, so dE/d ln V is 0.78 eV and dE/dP is −37.2 meV per GPa.", "The least direct gap changes by −19 meV when squeezed and by +18 meV when stretched, so its dE/d ln V is 0.93 eV and its dE/dP is −44.6 meV per GPa.", "A slope of under 1 eV in the volume is within the method's error, so even its sign is unsure.", "The remaining notes are on the crystal's structure and ground state.", "The crystal lies 7 meV per atom above another structure of this formula, one from our own calculations in space group C2."]}, "run_times": {"this_property": ["r²SCAN+rVV10 relaxation in a fixed cell, 7 runs (20 atoms, 108 k-points): from 11 s (1 step) to 29 s (6 steps) on 16 vCPUs (AMD EPYC), summing to 2.4 min.", "r²SCAN+rVV10 single point with band energies, 3 runs (20 atoms, 24 k-points): from 7 s (bands at 32 k-points) to 9 s (bands at 34 k-points) on 16 vCPUs (AMD EPYC), summing to 24 s.", "Together these used 45 vCPU-minutes."]}}